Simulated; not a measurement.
{"formula": "Y2Co2Al", "space_group": "C2/c", "property": "magnetic ground state among collinear orders", "method": {"name": "r²SCAN", "program": "dft", "known_error": "On metals of V to Ni other than oxides and halides in our tests, it told rightly whether a magnet has a net moment or is an antiferromagnet in 82 of 96, made strong magnets' net moments 14% too large on average, and gave moments to 13 of 22 that have no magnetic order. Its competing phases and elements may have used any of our builds. Put on one zero, their energies agreed within 0.13 meV per atom in nine of ten, but about one magnetic run in fifty ended in another state."}, "notes": ["The moments are spins alone, and a site's is that within a sphere whose radius is about 0.4 of its atom's shortest bond.", "r²SCAN puts the magnetic metals Cr, Fe and Co too low in energy beside many of their compounds, so one that has been made can seem unstable, most of all where that element is among its competing phases.", "Plain r²SCAN's moments in the antiferromagnetic metals that we tested were about right where the measured ones are large, but 1 to 2 μB too high where those are about 2 μB or less. Plain r²SCAN also gives moments, small or large, to many metals that have no magnetic order."], "caution": "Some of these results are doubtful; see the notes after them.", "structure": {"cell": {"a": 9.328, "b": 5.467, "c": 7.584, "beta": 103.8}, "sites": [["Y", "8f", 0.1469, 0.1456, 0.1465], ["Co", "8f", 0.1452, 0.3512, 0.5072], ["Al", "4e", 0, 0.624, 0.25]], "relaxed_in": "r²SCAN", "starting_structure": "a calculated one from the Alexandria database"}, "values": {"magnetic_order": "antiferromagnetic", "kind_of_order_is_decided_in_this_method": true, "net_moment_μB_per_formula_unit": 0.0, "site_moments_μB": {"Co": [1.04, -1.04]}, "list_of_orders": [{"order": "the ground state's order (spins opposed in all of the Co–Co pairs at 3.14 Å, all at 4.12 Å and none at 4.15 Å)", "energy_meV_per_magnetic_atom": -6.6}, {"order": "parallel spins (0.8 μB on Co)", "energy_meV_per_magnetic_atom": 0}, {"order": "spins opposed in none of the Co–Co pairs at 3.14 Å, all at 4.12 Å and all at 4.15 Å", "energy_meV_per_magnetic_atom": 0.0}, {"order": "spins opposed in all of the Co–Co pairs at 3.14 Å, none at 4.12 Å and all at 4.15 Å", "energy_meV_per_magnetic_atom": 4.8}]}, "ground_state": {"method": "r²SCAN", "program": "dft", "energy_above_hull_meV_per_atom": 16}, "notes_on_the_results": {"notes": ["By their coarse meshes of k-points, the list's energies can be several meV off.", "Another structure of this formula, one built by analogy with a form of Tb₂Co₂Al, in space group Immm, lies 7 meV per atom below the crystal.", "Spins are parallel out to 2.27 Å, and opposed in all of the Co–Co pairs at 3.14 Å and in all at 4.13 Å. The spins form (1 0 −1) layers 1.5 to 1.8 Å apart, two up and two down.", "This is the lowest state found from 13 collinear starts. The list's distances and energies, per Co, are from rougher runs with fewer k-points, on the structure relaxed from parallel spins. With the two compared states relaxed and with the full k-points, this state lies 9.1 meV per Co below parallel spins. The list leaves out further states, from +8.5 up."]}}